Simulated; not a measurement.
{"material": "amorphous Be₀.₉Ga₀.₁O₁.₀₅ on GaN", "family": "amorphous insulators on GaN and silicon carbide", "design": {"channel": "GaN", "host": "Be", "guest": "Ga", "share": 0.1, "nitrogen": 0}, "what": "one periodic stack of amorphous Be₀.₉Ga₀.₁O₁.₀₅ and GaN(0001), with two interfaces", "formula": "Be68Ga128H18N120O89", "method": "Quenched from the melt with the learned potential PET-MAD, and partly relaxed in r²SCAN with the channel's inner planes held. The barriers use this stack's line-up, HSE06 edges for the channel, and dielectric-dependent PBE0 edges for the vibrating glass. The channel is two mirrored halves, whose backs are capped with hydrogen and face each other across a gap.", "check_against_measurements": {"summary": "Barriers for holes were compared with 18 photoemission values from three groups, mostly of simple oxides on GaN. A change of insulator within one group's values was 0.63 eV off, against 1.03 eV for predicting no change, but among the metal oxides alone it was hardly better than predicting no change. Barriers for electrons failed the same check (1.6 eV off, no better than no change), and oxynitrides, the interface's own dipole and the other properties are unchecked.", "properties": {"barrier for holes": {"bar": "missed, with an error in a change of 0.63 eV, where 0.5 was allowed and predicting no change gives 1.03", "least_change_taken_as_resolved": "0.65 eV"}}, "failed": {"barrier for electrons": "an error in a change of 1.63 eV, against a bar of 0.50 and 1.60 for predicting no change"}}, "known_limit": "Against 12 measured cases on GaN and SiC, ten of this method's conduction edges were within about 0.8 eV, as often high as low. MgO's was about 3 eV too low, and that of an oxide of Al and Ti 1.5 eV too high. So a change in the barrier for electrons between insulators was no better than predicting none.", "caveats": ["By our own rule, a cell is partly crystallised if its cations' strongest Bragg peak is over half a perfect crystal's. Glassy ones have 0.15 to 0.4 of it, and some lie between.", "The hybrid's gaps of these glasses can miss those of real films by about 2 eV either way. Silica's is 9.9 eV against a measured 8.9 (Afanas'ev and Stesmans, 2000), and MgO's barriers on GaN are 2.3 eV for holes and 0.1 for electrons, against a measured 1.2 and 2.8 (Supardan and colleagues, 2019)."], "quench_ps": 14.7, "partly_crystallised": false, "strongest_bragg_peak_of_the_cations": 0.158, "barriers_ev": {"electrons": 2.65, "holes": 1.642}, "r2scan_gap_at_one_k_point_ev": 2.313, "largest_force_left_ev_angstrom": 0.041, "structure_from_learned_potential": {"lattice_angstrom": [[9.567, 5.524, 0.0], [-9.567, 5.524, 0.0], [0.0, 0.0, 44.81]], "sites_fractional": [["Ga", 0.998, 0.4984, 0.6235], ["Ga", 0.1618, 0.8265, 0.6256], ["Ga", 0.0014, 0.9988, 0.6262], ["Ga", 0.1586, 0.3255, 0.6242], ["Ga", 0.3432, 0.6648, 0.6258], ["Ga", 0.333, 0.1792, 0.6288], ["Ga", 0.5053, 0.5016, 0.6293], ["Ga", 0.6684, 0.8362, 0.6288], ["Ga", 0.4963, 0.9961, 0.6243], ["Ga", 0.6644, 0.3308, 0.6246], ["Ga", 0.8316, 0.6652, 0.6262], ["Ga", 0.8343, 0.1667, 0.6249], ["N", 0.1727, 0.6646, 0.6122], ["N", 0.3284, 0.0025, 0.6147], ["N", 0.1644, 0.1628, 0.6108], ["N", 0.3333, 0.4923, 0.613], ["N", 0.5032, 0.8334, 0.6112], ["N", 0.5012, 0.337, 0.6121], ["N", 0.6665, 0.6688, 0.6131], ["N", 0.834, 0.9993, 0.6129], ["N", 0.6657, 0.164, 0.6106], ["N", 0.83, 0.4992, 0.6112], ["N", 0.9981, 0.8291, 0.6113], ["N", 0.9969, 0.3331, 0.61], ["Ga", 0.1683, 0.6667, 0.5682], ["Ga", 0.3324, 0.0012, 0.5692], ["Ga", 0.1666, 0.1656, 0.568], ["Ga", 0.3339, 0.4987, 0.5688], ["Ga", 0.5011, 0.8332, 0.5681], ["Ga", 0.4996, 0.3342, 0.5686], ["Ga", 0.6663, 0.6668, 0.5691], ["Ga", 0.8331, 0.9993, 0.5687], ["Ga", 0.667, 0.1666, 0.5677], ["Ga", 0.8324, 0.5001, 0.5678], ["Ga", 0.9994, 0.8327, 0.5681], ["Ga", 0.9994, 0.3329, 0.5672], ["N", 0.0, 0.5, 0.5539], ["N", 0.1667, 0.8333, 0.5539], ["N", 0.0, 0.0, 0.5539], ["N", 0.1667, 0.3333, 0.5539], ["N", 0.3333, 0.6667, 0.5539], ["N", 0.3333, 0.1667, 0.5539], ["N", 0.5, 0.5, 0.5539], ["N", 0.6667, 0.8333, 0.5539], ["N", 0.5, 0.0, 0.5539], ["N", 0.6667, 0.3333, 0.5539], ["N", 0.8333, 0.6667, 0.5539], ["N", 0.8333, 0.1667, 0.5539], ["Ga", 0.0, 0.5, 0.5102], ["Ga", 0.1667, 0.8333, 0.5102], ["Ga", 0.0, 0.0, 0.5102], ["Ga", 0.1667, 0.3333, 0.5102], ["Ga", 0.3333, 0.6667, 0.5102], ["Ga", 0.3333, 0.1667, 0.5102], ["Ga", 0.5, 0.5, 0.5102], ["Ga", 0.6667, 0.8333, 0.5102], ["Ga", 0.5, 0.0, 0.5102], ["Ga", 0.6667, 0.3333, 0.5102], ["Ga", 0.8333, 0.6667, 0.5102], ["Ga", 0.8333, 0.1667, 0.5102], ["N", 0.1667, 0.6667, 0.4959], ["N", 0.3333, 1.0, 0.4959], ["N", 0.1667, 0.1667, 0.4959], ["N", 0.3333, 0.5, 0.4959], ["N", 0.5, 0.8333, 0.4959], ["N", 0.5, 0.3333, 0.4959], ["N", 0.6667, 0.6667, 0.4959], ["N", 0.8333, 1.0, 0.4959], ["N", 0.6667, 0.1667, 0.4959], ["N", 0.8333, 0.5, 0.4959], ["N", 0.0, 0.8333, 0.4959], ["N", 1.0, 0.3333, 0.4959], ["Ga", 0.1667, 0.6667, 0.4523], ["Ga", 0.3333, 1.0, 0.4523], ["Ga", 0.1667, 0.1667, 0.4523], ["Ga", 0.3333, 0.5, 0.4523], ["Ga", 0.5, 0.8333, 0.4523], ["Ga", 0.5, 0.3333, 0.4523], ["Ga", 0.6667, 0.6667, 0.4523], ["Ga", 0.8333, 1.0, 0.4523], ["Ga", 0.6667, 0.1667, 0.4523], ["Ga", 0.8333, 0.5, 0.4523], ["Ga", 0.0, 0.8333, 0.4523], ["Ga", 1.0, 0.3333, 0.4523], ["N", 0.0, 0.5, 0.438], ["N", 0.1667, 0.8333, 0.438], ["N", 0.0, 0.0, 0.438], ["N", 0.1667, 0.3333, 0.438], ["N", 0.3333, 0.6667, 0.438], ["N", 0.3333, 0.1667, 0.438], ["N", 0.5, 0.5, 0.438], ["N", 0.6667, 0.8333, 0.438], ["N", 0.5, 0.0, 0.438], ["N", 0.6667, 0.3333, 0.438], ["N", 0.8333, 0.6667, 0.438], ["N", 0.8333, 0.1667, 0.438], ["Ga", 0.0, 0.5, 0.3943], ["Ga", 0.1667, 0.8333, 0.3943], ["Ga", 0.0, 0.0, 0.3943], ["Ga", 0.1667, 0.3333, 0.3943], ["Ga", 0.3333, 0.6667, 0.3943], ["Ga", 0.3333, 0.1667, 0.3943], ["Ga", 0.5, 0.5, 0.3943], ["Ga", 0.6667, 0.8333, 0.3943], ["Ga", 0.5, 0.0, 0.3943], ["Ga", 0.6667, 0.3333, 0.3943], ["Ga", 0.8333, 0.6667, 0.3943], ["Ga", 0.8333, 0.1667, 0.3943], ["N", 0.1667, 0.6667, 0.38], ["N", 0.3333, 1.0, 0.38], ["N", 0.1667, 0.1667, 0.38], ["N", 0.3333, 0.5, 0.38], ["N", 0.5, 0.8333, 0.38], ["N", 0.5, 0.3333, 0.38], ["N", 0.6667, 0.6667, 0.38], ["N", 0.8333, 1.0, 0.38], ["N", 0.6667, 0.1667, 0.38], ["N", 0.8333, 0.5, 0.38], ["N", 0.0, 0.8333, 0.38], ["N", 1.0, 0.3333, 0.38], ["H", 0.3333, 1.0, 0.3573], ["H", 0.1667, 0.1667, 0.3573], ["H", 0.3333, 0.5, 0.3573], ["H", 0.5, 0.8333, 0.3573], ["H", 0.6667, 0.6667, 0.3573], ["H", 0.6667, 0.1667, 0.3573], ["H", 0.8333, 0.5, 0.3573], ["H", 0.0, 0.8333, 0.3573], ["H", 1.0, 0.3333, 0.3573], ["Ga", 0.0072, 0.4952, 0.9989], ["Ga", 0.1627, 0.8217, 0.9976], ["Ga", 0.9977, 0.9965, 0.0013], ["Ga", 0.1658, 0.3317, 0.0001], ["Ga", 0.3371, 0.6669, 0.0024], ["Ga", 0.3361, 0.164, 0.0065], ["Ga", 0.5078, 0.5039, 0.9992], ["Ga", 0.6727, 0.8283, 0.0004], ["Ga", 0.505, 0.9924, 0.002], ["Ga", 0.6646, 0.3273, 0.9986], ["Ga", 0.8381, 0.6652, 0.9984], ["Ga", 0.8357, 0.1656, 0.9997], ["N", 0.1673, 0.6636, 0.0155], ["N", 0.3324, 0.9928, 0.0123], ["N", 0.169, 0.1645, 0.0143], ["N", 0.3361, 0.4965, 0.0133], ["N", 0.507, 0.8286, 0.0162], ["N", 0.5014, 0.333, 0.0141], ["N", 0.6731, 0.6629, 0.0154], ["N", 0.8334, 0.9993, 0.0152], ["N", 0.6671, 0.165, 0.0148], ["N", 0.8358, 0.4947, 0.0116], ["N", 0.0034, 0.8319, 0.0137], ["N", 0.0008, 0.3293, 0.0152], ["Ga", 0.1661, 0.666, 0.0582], ["Ga", 0.3325, 0.9967, 0.0581], ["Ga", 0.1654, 0.1666, 0.0586], ["Ga", 0.3339, 0.4995, 0.0576], ["Ga", 0.5016, 0.8324, 0.0588], ["Ga", 0.5022, 0.3353, 0.0584], ["Ga", 0.668, 0.6667, 0.0581], ["Ga", 0.8325, 0.0001, 0.0581], ["Ga", 0.6677, 0.1672, 0.0579], ["Ga", 0.8342, 0.4996, 0.0566], ["Ga", 0.0002, 0.8325, 0.0575], ["Ga", 0.9996, 0.3331, 0.0581], ["N", 0.0, 0.5, 0.0722], ["N", 0.1667, 0.8333, 0.0722], ["N", 0.0, 0.0, 0.0722], ["N", 0.1667, 0.3333, 0.0722], ["N", 0.3333, 0.6667, 0.0722], ["N", 0.3333, 0.1667, 0.0722], ["N", 0.5, 0.5, 0.0722], ["N", 0.6667, 0.8333, 0.0722], ["N", 0.5, 0.0, 0.0722], ["N", 0.6667, 0.3333, 0.0722], ["N", 0.8333, 0.6667, 0.0722], ["N", 0.8333, 0.1667, 0.0722], ["Ga", 0.0, 0.5, 0.1159], ["Ga", 0.1667, 0.8333, 0.1159], ["Ga", 0.0, 0.0, 0.1159], ["Ga", 0.1667, 0.3333, 0.1159], ["Ga", 0.3333, 0.6667, 0.1159], ["Ga", 0.3333, 0.1667, 0.1159], ["Ga", 0.5, 0.5, 0.1159], ["Ga", 0.6667, 0.8333, 0.1159], ["Ga", 0.5, 0.0, 0.1159], ["Ga", 0.6667, 0.3333, 0.1159], ["Ga", 0.8333, 0.6667, 0.1159], ["Ga", 0.8333, 0.1667, 0.1159], ["N", 0.1667, 0.6667, 0.1302], ["N", 0.3333, 1.0, 0.1302], ["N", 0.1667, 0.1667, 0.1302], ["N", 0.3333, 0.5, 0.1302], ["N", 0.5, 0.8333, 0.1302], ["N", 0.5, 0.3333, 0.1302], ["N", 0.6667, 0.6667, 0.1302], ["N", 0.8333, 1.0, 0.1302], ["N", 0.6667, 0.1667, 0.1302], ["N", 0.8333, 0.5, 0.1302], ["N", 0.0, 0.8333, 0.1302], ["N", 1.0, 0.3333, 0.1302], ["Ga", 0.1667, 0.6667, 0.1739], ["Ga", 0.3333, 1.0, 0.1739], ["Ga", 0.1667, 0.1667, 0.1739], ["Ga", 0.3333, 0.5, 0.1739], ["Ga", 0.5, 0.8333, 0.1739], ["Ga", 0.5, 0.3333, 0.1739], ["Ga", 0.6667, 0.6667, 0.1739], ["Ga", 0.8333, 1.0, 0.1739], ["Ga", 0.6667, 0.1667, 0.1739], ["Ga", 0.8333, 0.5, 0.1739], ["Ga", 0.0, 0.8333, 0.1739], ["Ga", 1.0, 0.3333, 0.1739], ["N", 0.0, 0.5, 0.1882], ["N", 0.1667, 0.8333, 0.1882], ["N", 0.0, 0.0, 0.1882], ["N", 0.1667, 0.3333, 0.1882], ["N", 0.3333, 0.6667, 0.1882], ["N", 0.3333, 0.1667, 0.1882], ["N", 0.5, 0.5, 0.1882], ["N", 0.6667, 0.8333, 0.1882], ["N", 0.5, 0.0, 0.1882], ["N", 0.6667, 0.3333, 0.1882], ["N", 0.8333, 0.6667, 0.1882], ["N", 0.8333, 0.1667, 0.1882], ["Ga", 0.0, 0.5, 0.2318], ["Ga", 0.1667, 0.8333, 0.2318], ["Ga", 0.0, 0.0, 0.2318], ["Ga", 0.1667, 0.3333, 0.2318], ["Ga", 0.3333, 0.6667, 0.2318], ["Ga", 0.3333, 0.1667, 0.2318], ["Ga", 0.5, 0.5, 0.2318], ["Ga", 0.6667, 0.8333, 0.2318], ["Ga", 0.5, 0.0, 0.2318], ["Ga", 0.6667, 0.3333, 0.2318], ["Ga", 0.8333, 0.6667, 0.2318], ["Ga", 0.8333, 0.1667, 0.2318], ["N", 0.1667, 0.6667, 0.2461], ["N", 0.3333, 1.0, 0.2461], ["N", 0.1667, 0.1667, 0.2461], ["N", 0.3333, 0.5, 0.2461], ["N", 0.5, 0.8333, 0.2461], ["N", 0.5, 0.3333, 0.2461], ["N", 0.6667, 0.6667, 0.2461], ["N", 0.8333, 1.0, 0.2461], ["N", 0.6667, 0.1667, 0.2461], ["N", 0.8333, 0.5, 0.2461], ["N", 0.0, 0.8333, 0.2461], ["N", 1.0, 0.3333, 0.2461], ["H", 0.3333, 1.0, 0.2689], ["H", 0.1667, 0.1667, 0.2689], ["H", 0.3333, 0.5, 0.2689], ["H", 0.5, 0.8333, 0.2689], ["H", 0.6667, 0.6667, 0.2689], ["H", 0.6667, 0.1667, 0.2689], ["H", 0.8333, 0.5, 0.2689], ["H", 0.0, 0.8333, 0.2689], ["H", 1.0, 0.3333, 0.2689], ["O", 0.5103, 0.6751, 0.7198], ["Be", 0.6583, 0.1546, 0.6674], ["O", 0.0756, 0.2596, 0.6619], ["O", 0.4023, 0.0932, 0.816], ["Be", 0.6528, 0.687, 0.7405], ["Be", 0.1906, 0.6537, 0.9493], ["O", 0.0832, 0.3935, 0.9058], ["O", 0.3663, 0.8152, 0.8428], ["O", 0.0051, 0.066, 0.7668], ["O", 0.1382, 0.1739, 0.7142], ["Be", 0.0708, 0.9816, 0.8408], ["O", 0.3862, 0.5392, 0.9144], ["O", 0.9715, 0.4798, 0.6644], ["Be", 0.4169, 0.3985, 0.6874], ["Be", 0.5041, 0.8828, 0.7816], ["O", 0.1726, 0.111, 0.821], ["O", 0.5519, 0.5353, 0.6726], ["O", 0.5308, 0.0076, 0.6645], ["O", 0.1108, 0.5921, 0.7579], ["Be", 0.6124, 0.2918, 0.6975], ["O", 0.6945, 0.6532, 0.9094], ["Be", 0.2079, 0.9405, 0.718], ["O", 0.0866, 0.1594, 0.9124], ["O", 0.9666, 0.7666, 0.7645], ["Be", 0.6574, 0.5159, 0.8924], ["Be", 0.4072, 0.5906, 0.7519], ["O", 0.0304, 0.7407, 0.9056], ["O", 0.5642, 0.1485, 0.7151], ["O", 0.258, 0.4542, 0.7495], ["Be", 0.2593, 0.6529, 0.8465], ["Be", 0.0082, 0.7016, 0.8714], ["Be", 0.6847, 0.3303, 0.7864], ["O", 0.8704, 0.6552, 0.8535], ["Be", 0.9288, 0.738, 0.7294], ["Be", 0.4919, 0.7962, 0.7314], ["O", 0.7126, 0.7986, 0.7686], ["Be", 0.4421, 0.465, 0.9331], ["O", 0.8476, 0.6793, 0.9571], ["O", 0.5894, 0.9178, 0.8103], ["Be", 0.2787, 0.0085, 0.878], ["O", 0.925, 0.3633, 0.8373], ["Be", 0.6201, 0.671, 0.7913], ["O", 0.2151, 0.6604, 0.9135], ["Be", 0.8943, 0.0756, 0.7421], ["Be", 0.3878, 0.5011, 0.8802], ["Be", 0.5667, 0.3312, 0.9304], ["Be", 0.7159, 0.5796, 0.6932], ["O", 0.4834, 0.8303, 0.9128], ["Be", 0.0075, 0.0129, 0.7002], ["O", 0.7157, 0.8147, 0.8579], ["O", 0.3973, 0.6659, 0.6651], ["Be", 0.7383, 0.7934, 0.8933], ["Be", 0.4851, 0.17, 0.8452], ["O", 0.5917, 0.9346, 0.7147], ["Be", 0.7559, 0.3036, 0.8307], ["O", 0.8376, 0.0892, 0.8304], ["O", 0.1123, 0.2878, 0.8193], ["O", 0.5031, 0.6327, 0.8165], ["O", 0.264, 0.045, 0.7431], ["O", 0.7063, 0.4093, 0.8177], ["O", 0.5296, 0.5587, 0.7649], ["O", 0.3679, 0.6261, 0.8671], ["O", 0.5324, 0.9768, 0.9622], ["Be", 0.3727, 0.6716, 0.9043], ["O", 0.8359, 0.9263, 0.9113], ["O", 0.7001, 0.8121, 0.9602], ["O", 0.1114, 0.7681, 0.6663], ["Be", 0.0775, 0.3883, 0.9414], ["O", 0.5376, 0.2786, 0.7703], ["Be", 0.8368, 0.9243, 0.945], ["Be", 0.9864, 0.7244, 0.9392], ["Be", 0.3252, 0.1792, 0.8076], ["O", 0.4075, 0.3497, 0.7213], ["O", 0.7201, 0.6334, 0.8122], ["Be", 0.8153, 0.475, 0.73], ["Be", 0.6451, 0.0631, 0.7377], ["O", 0.7294, 0.2111, 0.7986], ["Ga", 0.4422, 0.3692, 0.7612], ["O", 0.67, 0.8229, 0.6702], ["O", 0.8345, 0.1846, 0.9589], ["Be", 0.2884, 0.57, 0.6881], ["O", 0.2787, 0.4263, 0.6918], ["Be", 0.2405, 0.6801, 0.7807], ["Be", 0.954, 0.2421, 0.8319], ["O", 0.8651, 0.9949, 0.7123], ["O", 0.5517, 0.528, 0.9593], ["O", 0.5248, 0.4721, 0.8711], ["Be", 0.2263, 0.7719, 0.6882], ["Be", 0.4662, 0.9584, 0.9047], ["Be", 0.482, 0.9902, 0.6974], ["O", 0.4069, 0.7362, 0.7638], ["Be", 0.3926, 0.2974, 0.8863], ["Be", 0.5365, 0.6795, 0.6815], ["O", 0.8161, 0.4063, 0.7608], ["Ga", 0.6661, 0.1457, 0.9448], ["O", 0.2657, 0.333, 0.8725], ["Be", 0.721, 0.9287, 0.6966], ["O", 0.0048, 0.3614, 0.7787], ["Be", 0.4711, 0.8301, 0.9469], ["Be", 0.6962, 0.6646, 0.9453], ["O", 0.426, 0.324, 0.9218], ["Be", 0.1041, 0.4283, 0.7496], ["O", 0.0174, 0.3963, 0.7197], ["O", 0.6152, 0.2775, 0.9587], ["Be", 0.0061, 0.8301, 0.6769], ["Be", 0.1901, 0.79, 0.9103], ["Be", 0.146, 0.2996, 0.8961], ["Be", 0.8384, 0.2594, 0.7709], ["Be", 0.9722, 0.0323, 0.8964], ["Be", 0.8081, 0.7447, 0.8385], ["Be", 0.9667, 0.491, 0.7766], ["O", 0.1305, 0.7673, 0.9574], ["Ga", 0.524, 0.7757, 0.8405], ["O", 0.3146, 0.9325, 0.9016], ["O", 0.0675, 0.5022, 0.9599], ["O", 0.7998, 0.1374, 0.7487], ["Be", 0.0717, 0.1581, 0.9455], ["Be", 0.1925, 0.2551, 0.6814], ["Be", 0.2663, 0.3597, 0.7235], ["O", 0.523, 0.0052, 0.7623], ["Be", 0.9592, 0.6042, 0.6789], ["Ga", 0.9729, 0.3262, 0.6823], ["Be", 0.2384, 0.2773, 0.8378], ["O", 0.3868, 0.1647, 0.8714], ["Be", 0.8224, 0.5665, 0.821], ["O", 0.6354, 0.2115, 0.8538], ["O", 0.8545, 0.6613, 0.6683], ["O", 0.9905, 0.0217, 0.8639], ["Be", 0.1797, 0.1274, 0.7458], ["O", 0.3907, 0.3334, 0.8204], ["O", 0.3443, 0.7066, 0.9629], ["O", 0.2147, 0.8065, 0.7904], ["O", 0.0143, 0.9689, 0.6658], ["O", 0.2611, 0.2299, 0.7734], ["O", 0.0461, 0.8788, 0.7112], ["O", 0.6293, 0.2765, 0.664], ["O", 0.6694, 0.3845, 0.9028], ["O", 0.1932, 0.5686, 0.8135], ["O", 0.8077, 0.1766, 0.6672], ["Be", 0.0291, 0.5256, 0.8315], ["O", 0.0961, 0.6071, 0.8625], ["Be", 0.0543, 0.7235, 0.7841], ["O", 0.2105, 0.6385, 0.7015], ["O", 0.6944, 0.4375, 0.7089], ["Ga", 0.286, 0.9062, 0.8246], ["Be", 0.0789, 0.5698, 0.7224], ["Ga", 0.448, 0.1101, 0.7508], ["O", 0.3183, 0.9109, 0.7035], ["Be", 0.1198, 0.1711, 0.7943], ["O", 0.9668, 0.5865, 0.805], ["O", 0.5953, 0.1132, 0.9073], ["Be", 0.1144, 0.5374, 0.8927], ["Be", 0.8574, 0.9689, 0.8438], ["O", 0.9191, 0.8847, 0.8205], ["O", 0.7662, 0.685, 0.721], ["Ga", 0.8976, 0.8757, 0.7795], ["Be", 0.7085, 0.0707, 0.8132], ["Be", 0.1239, 0.4152, 0.8031], ["O", 0.3263, 0.2588, 0.6652], ["O", 0.1374, 0.3053, 0.9596], ["Ga", 0.5485, 0.4937, 0.8301], ["O", 0.983, 0.015, 0.9611], ["O", 0.1601, 0.9072, 0.8537], ["Be", 0.6392, 0.2446, 0.887], ["O", 0.9562, 0.6045, 0.7156]]}, "structure_after_r2scan": {"lattice_angstrom": [[9.567, 5.524, 0.0], [-9.567, 5.524, 0.0], [0.0, 0.0, 44.81]], "sites_fractional": [["Ga", 0.9967, 0.4996, 0.6239], ["Ga", 0.16, 0.8279, 0.6255], ["Ga", 0.9995, 0.9992, 0.6264], ["Ga", 0.1575, 0.3279, 0.6243], ["Ga", 0.3419, 0.6669, 0.6257], ["Ga", 0.3319, 0.1818, 0.6292], ["Ga", 0.5033, 0.5023, 0.6298], ["Ga", 0.6674, 0.8375, 0.629], ["Ga", 0.4958, 0.9979, 0.6243], ["Ga", 0.6644, 0.3323, 0.6243], ["Ga", 0.8302, 0.6661, 0.6264], ["Ga", 0.8334, 0.1679, 0.6252], ["N", 0.1714, 0.6658, 0.6122], ["N", 0.3273, 0.0042, 0.6147], ["N", 0.1633, 0.1643, 0.6112], ["N", 0.3327, 0.4941, 0.6131], ["N", 0.5026, 0.8347, 0.6111], ["N", 0.5004, 0.3383, 0.6123], ["N", 0.6648, 0.6692, 0.6134], ["N", 0.8328, 0.0006, 0.6129], ["N", 0.6653, 0.1654, 0.6103], ["N", 0.8299, 0.501, 0.6111], ["N", 0.9963, 0.8301, 0.6111], ["N", 0.9953, 0.3344, 0.6099], ["Ga", 0.168, 0.6667, 0.5683], ["Ga", 0.3322, 0.0015, 0.5693], ["Ga", 0.1664, 0.1657, 0.5683], ["Ga", 0.334, 0.4989, 0.5689], ["Ga", 0.5012, 0.8336, 0.5681], ["Ga", 0.4995, 0.3344, 0.5688], ["Ga", 0.666, 0.6669, 0.5693], ["Ga", 0.8329, 0.9995, 0.5689], ["Ga", 0.667, 0.1667, 0.5676], ["Ga", 0.8325, 0.5004, 0.5679], ["Ga", 0.999, 0.8328, 0.5681], ["Ga", 0.9991, 0.3331, 0.5673], ["N", 0.0, 0.5, 0.5539], ["N", 0.1667, 0.8333, 0.5539], ["N", 0.0, 0.0, 0.5539], ["N", 0.1667, 0.3333, 0.5539], ["N", 0.3333, 0.6667, 0.5539], ["N", 0.3333, 0.1667, 0.5539], ["N", 0.5, 0.5, 0.5539], ["N", 0.6667, 0.8333, 0.5539], ["N", 0.5, 0.0, 0.5539], ["N", 0.6667, 0.3333, 0.5539], ["N", 0.8333, 0.6667, 0.5539], ["N", 0.8333, 0.1667, 0.5539], ["Ga", 0.0, 0.5, 0.5102], ["Ga", 0.1667, 0.8333, 0.5102], ["Ga", 0.0, 0.0, 0.5102], ["Ga", 0.1667, 0.3333, 0.5102], ["Ga", 0.3333, 0.6667, 0.5102], ["Ga", 0.3333, 0.1667, 0.5102], ["Ga", 0.5, 0.5, 0.5102], ["Ga", 0.6667, 0.8333, 0.5102], ["Ga", 0.5, 0.0, 0.5102], ["Ga", 0.6667, 0.3333, 0.5102], ["Ga", 0.8333, 0.6667, 0.5102], ["Ga", 0.8333, 0.1667, 0.5102], ["N", 0.1667, 0.6667, 0.4959], ["N", 0.3333, 1.0, 0.4959], ["N", 0.1667, 0.1667, 0.4959], ["N", 0.3333, 0.5, 0.4959], ["N", 0.5, 0.8333, 0.4959], ["N", 0.5, 0.3333, 0.4959], ["N", 0.6667, 0.6667, 0.4959], ["N", 0.8333, 1.0, 0.4959], ["N", 0.6667, 0.1667, 0.4959], ["N", 0.8333, 0.5, 0.4959], ["N", 0.0, 0.8333, 0.4959], ["N", 1.0, 0.3333, 0.4959], ["Ga", 0.1667, 0.6667, 0.4523], ["Ga", 0.3333, 1.0, 0.4523], ["Ga", 0.1667, 0.1667, 0.4523], ["Ga", 0.3333, 0.5, 0.4523], ["Ga", 0.5, 0.8333, 0.4523], ["Ga", 0.5, 0.3333, 0.4523], ["Ga", 0.6667, 0.6667, 0.4523], ["Ga", 0.8333, 1.0, 0.4523], ["Ga", 0.6667, 0.1667, 0.4523], ["Ga", 0.8333, 0.5, 0.4523], ["Ga", 0.0, 0.8333, 0.4523], ["Ga", 1.0, 0.3333, 0.4523], ["N", 0.0, 0.5, 0.438], ["N", 0.1667, 0.8333, 0.438], ["N", 0.0, 0.0, 0.438], ["N", 0.1667, 0.3333, 0.438], ["N", 0.3333, 0.6667, 0.438], ["N", 0.3333, 0.1667, 0.438], ["N", 0.5, 0.5, 0.438], ["N", 0.6667, 0.8333, 0.438], ["N", 0.5, 0.0, 0.438], ["N", 0.6667, 0.3333, 0.438], ["N", 0.8333, 0.6667, 0.438], ["N", 0.8333, 0.1667, 0.438], ["Ga", 0.0, 0.5, 0.3943], ["Ga", 0.1667, 0.8333, 0.3943], ["Ga", 0.0, 0.0, 0.3943], ["Ga", 0.1667, 0.3333, 0.3943], ["Ga", 0.3333, 0.6667, 0.3943], ["Ga", 0.3333, 0.1667, 0.3943], ["Ga", 0.5, 0.5, 0.3943], ["Ga", 0.6667, 0.8333, 0.3943], ["Ga", 0.5, 0.0, 0.3943], ["Ga", 0.6667, 0.3333, 0.3943], ["Ga", 0.8333, 0.6667, 0.3943], ["Ga", 0.8333, 0.1667, 0.3943], ["N", 0.1667, 0.6667, 0.38], ["N", 0.3333, 1.0, 0.38], ["N", 0.1667, 0.1667, 0.38], ["N", 0.3333, 0.5, 0.38], ["N", 0.5, 0.8333, 0.38], ["N", 0.5, 0.3333, 0.38], ["N", 0.6667, 0.6667, 0.38], ["N", 0.8333, 1.0, 0.38], ["N", 0.6667, 0.1667, 0.38], ["N", 0.8333, 0.5, 0.38], ["N", 0.0, 0.8333, 0.38], ["N", 1.0, 0.3333, 0.38], ["H", 0.3333, 1.0, 0.3573], ["H", 0.1667, 0.1667, 0.3573], ["H", 0.3333, 0.5, 0.3573], ["H", 0.5, 0.8333, 0.3573], ["H", 0.6667, 0.6667, 0.3573], ["H", 0.6667, 0.1667, 0.3573], ["H", 0.8333, 0.5, 0.3573], ["H", 0.0, 0.8333, 0.3573], ["H", 1.0, 0.3333, 0.3573], ["Ga", 0.0068, 0.4985, 0.9988], ["Ga", 0.1611, 0.8248, 0.998], ["Ga", 0.997, 0.0003, 0.0009], ["Ga", 0.1655, 0.3353, 0.9999], ["Ga", 0.3363, 0.671, 0.0017], ["Ga", 0.3356, 0.1665, 0.0067], ["Ga", 0.5069, 0.5075, 0.9989], ["Ga", 0.6723, 0.8317, 0.0003], ["Ga", 0.5046, 0.9962, 0.0018], ["Ga", 0.6639, 0.3315, 0.9981], ["Ga", 0.8369, 0.6682, 0.9982], ["Ga", 0.8345, 0.1695, 0.9993], ["N", 0.1668, 0.6666, 0.0156], ["N", 0.3319, 0.9953, 0.0126], ["N", 0.1684, 0.1677, 0.0141], ["N", 0.3357, 0.5005, 0.0131], ["N", 0.5066, 0.8321, 0.0159], ["N", 0.501, 0.3364, 0.014], ["N", 0.6725, 0.6661, 0.0153], ["N", 0.833, 0.0031, 0.015], ["N", 0.6664, 0.1689, 0.0146], ["N", 0.8354, 0.498, 0.0116], ["N", 0.0021, 0.8355, 0.0138], ["N", 0.0004, 0.3325, 0.0151], ["Ga", 0.1661, 0.6662, 0.0581], ["Ga", 0.3325, 0.9969, 0.058], ["Ga", 0.1651, 0.1669, 0.0585], ["Ga", 0.3339, 0.5002, 0.0573], ["Ga", 0.5015, 0.8327, 0.0585], ["Ga", 0.5024, 0.3361, 0.0582], ["Ga", 0.6681, 0.6671, 0.0579], ["Ga", 0.8323, 0.0006, 0.0579], ["Ga", 0.6677, 0.1677, 0.0577], ["Ga", 0.8342, 0.5001, 0.0564], ["Ga", 0.9999, 0.833, 0.0574], ["Ga", 0.9994, 0.3334, 0.0579], ["N", 0.0, 0.5, 0.0722], ["N", 0.1667, 0.8333, 0.0722], ["N", 0.0, 0.0, 0.0722], ["N", 0.1667, 0.3333, 0.0722], ["N", 0.3333, 0.6667, 0.0722], ["N", 0.3333, 0.1667, 0.0722], ["N", 0.5, 0.5, 0.0722], ["N", 0.6667, 0.8333, 0.0722], ["N", 0.5, 0.0, 0.0722], ["N", 0.6667, 0.3333, 0.0722], ["N", 0.8333, 0.6667, 0.0722], ["N", 0.8333, 0.1667, 0.0722], ["Ga", 0.0, 0.5, 0.1159], ["Ga", 0.1667, 0.8333, 0.1159], ["Ga", 0.0, 0.0, 0.1159], ["Ga", 0.1667, 0.3333, 0.1159], ["Ga", 0.3333, 0.6667, 0.1159], ["Ga", 0.3333, 0.1667, 0.1159], ["Ga", 0.5, 0.5, 0.1159], ["Ga", 0.6667, 0.8333, 0.1159], ["Ga", 0.5, 0.0, 0.1159], ["Ga", 0.6667, 0.3333, 0.1159], ["Ga", 0.8333, 0.6667, 0.1159], ["Ga", 0.8333, 0.1667, 0.1159], ["N", 0.1667, 0.6667, 0.1302], ["N", 0.3333, 1.0, 0.1302], ["N", 0.1667, 0.1667, 0.1302], ["N", 0.3333, 0.5, 0.1302], ["N", 0.5, 0.8333, 0.1302], ["N", 0.5, 0.3333, 0.1302], ["N", 0.6667, 0.6667, 0.1302], ["N", 0.8333, 1.0, 0.1302], ["N", 0.6667, 0.1667, 0.1302], ["N", 0.8333, 0.5, 0.1302], ["N", 0.0, 0.8333, 0.1302], ["N", 1.0, 0.3333, 0.1302], ["Ga", 0.1667, 0.6667, 0.1739], ["Ga", 0.3333, 1.0, 0.1739], ["Ga", 0.1667, 0.1667, 0.1739], ["Ga", 0.3333, 0.5, 0.1739], ["Ga", 0.5, 0.8333, 0.1739], ["Ga", 0.5, 0.3333, 0.1739], ["Ga", 0.6667, 0.6667, 0.1739], ["Ga", 0.8333, 1.0, 0.1739], ["Ga", 0.6667, 0.1667, 0.1739], ["Ga", 0.8333, 0.5, 0.1739], ["Ga", 0.0, 0.8333, 0.1739], ["Ga", 1.0, 0.3333, 0.1739], ["N", 0.0, 0.5, 0.1882], ["N", 0.1667, 0.8333, 0.1882], ["N", 0.0, 0.0, 0.1882], ["N", 0.1667, 0.3333, 0.1882], ["N", 0.3333, 0.6667, 0.1882], ["N", 0.3333, 0.1667, 0.1882], ["N", 0.5, 0.5, 0.1882], ["N", 0.6667, 0.8333, 0.1882], ["N", 0.5, 0.0, 0.1882], ["N", 0.6667, 0.3333, 0.1882], ["N", 0.8333, 0.6667, 0.1882], ["N", 0.8333, 0.1667, 0.1882], ["Ga", 0.0, 0.5, 0.2318], ["Ga", 0.1667, 0.8333, 0.2318], ["Ga", 0.0, 0.0, 0.2318], ["Ga", 0.1667, 0.3333, 0.2318], ["Ga", 0.3333, 0.6667, 0.2318], ["Ga", 0.3333, 0.1667, 0.2318], ["Ga", 0.5, 0.5, 0.2318], ["Ga", 0.6667, 0.8333, 0.2318], ["Ga", 0.5, 0.0, 0.2318], ["Ga", 0.6667, 0.3333, 0.2318], ["Ga", 0.8333, 0.6667, 0.2318], ["Ga", 0.8333, 0.1667, 0.2318], ["N", 0.1667, 0.6667, 0.2461], ["N", 0.3333, 1.0, 0.2461], ["N", 0.1667, 0.1667, 0.2461], ["N", 0.3333, 0.5, 0.2461], ["N", 0.5, 0.8333, 0.2461], ["N", 0.5, 0.3333, 0.2461], ["N", 0.6667, 0.6667, 0.2461], ["N", 0.8333, 1.0, 0.2461], ["N", 0.6667, 0.1667, 0.2461], ["N", 0.8333, 0.5, 0.2461], ["N", 0.0, 0.8333, 0.2461], ["N", 1.0, 0.3333, 0.2461], ["H", 0.3333, 1.0, 0.2689], ["H", 0.1667, 0.1667, 0.2689], ["H", 0.3333, 0.5, 0.2689], ["H", 0.5, 0.8333, 0.2689], ["H", 0.6667, 0.6667, 0.2689], ["H", 0.6667, 0.1667, 0.2689], ["H", 0.8333, 0.5, 0.2689], ["H", 0.0, 0.8333, 0.2689], ["H", 1.0, 0.3333, 0.2689], ["O", 0.506, 0.6804, 0.72], ["Be", 0.6587, 0.1578, 0.6679], ["O", 0.0777, 0.27, 0.662], ["O", 0.3952, 0.1033, 0.815], ["Be", 0.6472, 0.6923, 0.7405], ["Be", 0.187, 0.663, 0.9492], ["O", 0.0798, 0.402, 0.9055], ["O", 0.359, 0.8245, 0.8425], ["O", 0.9727, 0.0725, 0.7706], ["O", 0.1311, 0.1654, 0.7113], ["Be", 0.0642, 0.9911, 0.8409], ["O", 0.3813, 0.5475, 0.9141], ["O", 0.9664, 0.4802, 0.6646], ["Be", 0.4112, 0.4, 0.6884], ["Be", 0.5031, 0.8931, 0.7816], ["O", 0.1633, 0.1216, 0.8206], ["O", 0.5463, 0.5371, 0.6735], ["O", 0.5312, 0.0124, 0.664], ["O", 0.1053, 0.5989, 0.7579], ["Be", 0.6152, 0.2967, 0.697], ["O", 0.6904, 0.6615, 0.9093], ["Be", 0.2092, 0.9455, 0.7172], ["O", 0.084, 0.1688, 0.9122], ["O", 0.9587, 0.7785, 0.7651], ["Be", 0.6568, 0.5274, 0.8911], ["Be", 0.4038, 0.6032, 0.755], ["O", 0.0245, 0.747, 0.906], ["O", 0.5682, 0.1543, 0.714], ["O", 0.2551, 0.4688, 0.752], ["Be", 0.2532, 0.663, 0.8463], ["Be", 0.9911, 0.6969, 0.8728], ["Be", 0.6814, 0.3411, 0.7863], ["O", 0.8561, 0.6576, 0.8547], ["Be", 0.9242, 0.7462, 0.73], ["Be", 0.4887, 0.8023, 0.7315], ["O", 0.7015, 0.8041, 0.7683], ["Be", 0.4402, 0.4746, 0.9325], ["O", 0.8438, 0.6833, 0.9571], ["O", 0.5852, 0.9283, 0.8107], ["Be", 0.2735, 0.0207, 0.8773], ["O", 0.9171, 0.3738, 0.8376], ["Be", 0.6132, 0.68, 0.7913], ["O", 0.2106, 0.6699, 0.9133], ["Be", 0.8851, 0.081, 0.743], ["Be", 0.3808, 0.5101, 0.8798], ["Be", 0.567, 0.3418, 0.9294], ["Be", 0.7102, 0.5837, 0.6935], ["O", 0.4778, 0.8398, 0.9123], ["Be", 0.0034, 0.0148, 0.701], ["O", 0.7091, 0.8231, 0.8583], ["O", 0.3937, 0.6707, 0.6651], ["Be", 0.7324, 0.8027, 0.8934], ["Be", 0.4802, 0.1789, 0.8441], ["O", 0.5884, 0.9384, 0.7143], ["Be", 0.7498, 0.3117, 0.8305], ["O", 0.83, 0.0993, 0.8322], ["O", 0.1039, 0.3004, 0.8207], ["O", 0.4957, 0.6432, 0.8164], ["O", 0.2806, 0.0628, 0.739], ["O", 0.6988, 0.4165, 0.8178], ["O", 0.5231, 0.5648, 0.7655], ["O", 0.3603, 0.6349, 0.867], ["O", 0.5317, 0.9856, 0.9617], ["Be", 0.3677, 0.6804, 0.9039], ["O", 0.8317, 0.9358, 0.9114], ["O", 0.7, 0.819, 0.9602], ["O", 0.1065, 0.7699, 0.6658], ["Be", 0.0772, 0.3967, 0.9411], ["O", 0.5377, 0.2919, 0.7697], ["Be", 0.8353, 0.9329, 0.945], ["Be", 0.9837, 0.7316, 0.9396], ["Be", 0.3121, 0.1817, 0.8069], ["O", 0.3841, 0.3417, 0.7251], ["O", 0.7129, 0.6425, 0.8124], ["Be", 0.8066, 0.4827, 0.7305], ["Be", 0.6431, 0.0709, 0.7364], ["O", 0.7252, 0.2197, 0.7984], ["Ga", 0.4293, 0.3748, 0.7675], ["O", 0.6671, 0.8249, 0.6704], ["O", 0.8325, 0.1916, 0.9586], ["Be", 0.2852, 0.5774, 0.6882], ["O", 0.2789, 0.4354, 0.6929], ["Be", 0.2302, 0.6889, 0.7812], ["Be", 0.9472, 0.2521, 0.8328], ["O", 0.86, 0.9965, 0.7134], ["O", 0.548, 0.536, 0.959], ["O", 0.5191, 0.4809, 0.8705], ["Be", 0.2214, 0.774, 0.6875], ["Be", 0.4609, 0.9685, 0.9042], ["Be", 0.4795, 0.9924, 0.6968], ["O", 0.4039, 0.747, 0.7642], ["Be", 0.3907, 0.3088, 0.8855], ["Be", 0.5326, 0.6837, 0.6819], ["O", 0.8114, 0.4181, 0.7611], ["Ga", 0.6646, 0.1544, 0.9442], ["O", 0.2615, 0.3419, 0.8716], ["Be", 0.7184, 0.9312, 0.6969], ["O", 0.9981, 0.3713, 0.7794], ["Be", 0.4672, 0.8395, 0.9463], ["Be", 0.6936, 0.6714, 0.9451], ["O", 0.426, 0.3348, 0.9209], ["Be", 0.0989, 0.4389, 0.751], ["O", 0.0176, 0.4017, 0.7203], ["O", 0.6164, 0.2882, 0.9579], ["Be", 0.0033, 0.8316, 0.6771], ["Be", 0.1857, 0.7987, 0.9088], ["Be", 0.1421, 0.308, 0.8954], ["Be", 0.8334, 0.2669, 0.7707], ["Be", 0.9679, 0.042, 0.8964], ["Be", 0.7996, 0.7523, 0.839], ["Be", 0.9605, 0.5018, 0.777], ["O", 0.1263, 0.7736, 0.9579], ["Ga", 0.5181, 0.7866, 0.8405], ["O", 0.3091, 0.9434, 0.9011], ["O", 0.0661, 0.5096, 0.9596], ["O", 0.7963, 0.1516, 0.7469], ["Be", 0.0713, 0.166, 0.9453], ["Be", 0.1877, 0.2569, 0.682], ["Be", 0.2766, 0.396, 0.7253], ["O", 0.524, 0.0134, 0.7617], ["Be", 0.9505, 0.6023, 0.6793], ["Ga", 0.9699, 0.3283, 0.6833], ["Be", 0.224, 0.2839, 0.8367], ["O", 0.383, 0.1765, 0.8703], ["Be", 0.8126, 0.573, 0.8213], ["O", 0.6285, 0.2155, 0.8532], ["O", 0.8483, 0.6607, 0.6684], ["O", 0.9854, 0.0316, 0.8642], ["Be", 0.2397, 0.178, 0.7359], ["O", 0.3858, 0.3473, 0.816], ["O", 0.3414, 0.7165, 0.9626], ["O", 0.2053, 0.8161, 0.7903], ["O", 0.0052, 0.9662, 0.6659], ["O", 0.2461, 0.2228, 0.7715], ["O", 0.0453, 0.879, 0.7112], ["O", 0.6344, 0.2824, 0.6637], ["O", 0.6678, 0.3946, 0.9015], ["O", 0.1848, 0.5797, 0.8139], ["O", 0.8072, 0.178, 0.6673], ["Be", 0.02, 0.5352, 0.832], ["O", 0.0864, 0.6152, 0.8631], ["Be", 0.0442, 0.7377, 0.7855], ["O", 0.2042, 0.6418, 0.7013], ["O", 0.6847, 0.4404, 0.7092], ["Ga", 0.28, 0.9165, 0.8244], ["Be", 0.0727, 0.5733, 0.7224], ["Ga", 0.4572, 0.1247, 0.7506], ["O", 0.3165, 0.9127, 0.702], ["Be", 0.1056, 0.1656, 0.7911], ["O", 0.9591, 0.5981, 0.8054], ["O", 0.5909, 0.1224, 0.907], ["Be", 0.1083, 0.5453, 0.893], ["Be", 0.8513, 0.9786, 0.8444], ["O", 0.9115, 0.8908, 0.8213], ["O", 0.761, 0.6886, 0.7213], ["Ga", 0.8854, 0.8845, 0.7802], ["Be", 0.7035, 0.081, 0.814], ["Be", 0.1145, 0.4246, 0.8043], ["O", 0.326, 0.2657, 0.6657], ["O", 0.1373, 0.313, 0.9594], ["Ga", 0.5406, 0.5039, 0.8298], ["O", 0.9828, 0.0223, 0.9608], ["O", 0.1578, 0.9227, 0.8532], ["Be", 0.6356, 0.2527, 0.8862], ["O", 0.9485, 0.6053, 0.7156]]}, "definitions": "The barrier for holes is the channel's valence edge less the insulator's, and that for electrons is the insulator's conduction edge less the channel's. By our own rule, the glass's valence edge passes over one filled level for every 20 anions, which in oxides usually puts it 0.2 to 0.7 eV under the highest, and with nitrogen can put it further. Its conduction edge passes over up to as many empty levels that are spread over fewer than ten atoms.", "run_times": ["r²SCAN and HSE06 on the channel's crystal (4 atoms): 11 s on 16 vCPUs (Intel Xeon).", "melt, quench and vibrations of the glass with PET-MAD, 6 runs (156 atoms): 3,368 to 5,011 s each on 4 vCPUs (AMD EPYC).", "r²SCAN relaxation of the glass in the DFT code, 6 runs (156 atoms): 132 to 543 s each on 16 vCPUs (AMD EPYC, Intel Xeon).", "levels of the glass in the DFT code, once with HSE06 and twice with dielectric-dependent PBE0, 6 runs (156 atoms): 239 to 537 s each on 16 vCPUs (AMD EPYC, Intel Xeon).", "melt and quench of the insulator on the channel with PET-MAD, 10 runs (333 atoms): 905 to 2,586 s each on 16 vCPUs (AMD EPYC, Intel Xeon).", "r²SCAN relaxation of the stack in the DFT code, 10 runs (423 atoms): 280 to 641 s each on 16 vCPUs (AMD EPYC, Intel Xeon)."]}